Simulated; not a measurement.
{"series": "MoO2(acac)2* + O* → MoO2(CH3C(O)CHC(CH2)O)(acac)* + OH* (acac is acetylacetonate, C5H7O2) on Mo(321)", "what_changes": "the layer that covers the face", "about": "These values are gathered from the members' own records, and the series may have further members that aren't given here. A pair of members is compared in the methods that have both. The methods disagree on it if two put it in opposite orders, each by more than any stated margin, and it's otherwise too close to tell if one is within that margin. Signs are counted likewise. A percentage is null where the mean size is within the margin. Agreement between methods doesn't show that they're right.", "quantities": [{"quantity": "the top above the reactants, in eV", "methods_and_checks": ["Plane-wave PAW DFT. rev-vdW-DF2 made the structures and vibrations, from starts that learned potentials proposed, and r²SCAN+rVV10, optB88-vdW and RPBE are single points on those structures. optB88-vdW is close kin to rev-vdW-DF2, so their agreement shows little. RPBE has no dispersion, so it binds large fragments too weakly, to the slab and to each other. A star marks what is adsorbed. Energies are electronic, with no zero-point energy unless they say so. PET-MAD ran with D3 dispersion. A covered cell keeps its whole layer, and no barrier to getting through that is counted. Against 15 barriers of small molecules on Ru, Rh, Ir and NiAl, derived from measurements (three are those of functionals that match molecular beams, one of them RPBE), the mean absolute error was 0.41 eV (46% of the mean size) in rev-vdW-DF2, 0.50 (55%) in r²SCAN+rVV10, 0.35 (39%) in optB88-vdW and 0.16 (18%) in RPBE. On average rev-vdW-DF2 put the 7 from the gas 0.56 eV (77%) too low, the 5 splittings on the surface 0.29 eV (31%) too low and the 3 recombinations 0.28 eV (22%) too high. In rev-vdW-DF2, 29 differences between them of over 0.2 eV (0.87 on average) were 58% off, and 86% had the right sign. So rev-vdW-DF2 missed our pass mark (0.2 eV and 25%, with differences under 50% off and 85% right in sign). RPBE met it. Trends between faces are barely tested. No measured case had a halogen, a precursor or a large ligand, or was on Mo or a silicide. That check is of clean faces. Among spectators only two values were checked, water's binding among O on Ru and CO's barrier to burning among O on Rh (with 0.44 of a layer, against the measured 0.5), and the mean absolute error was 0.18 eV (20% of the mean size) in rev-vdW-DF2, 0.33 (37%) in r²SCAN+rVV10, 0.18 (21%) in optB88-vdW and 0.27 (30%) in RPBE. These are too few for a pass."], "members": [{"member": "none", "rev-vdW-DF2": 1.5, "r²SCAN+rVV10": 1.56, "optB88-vdW": 1.46, "RPBE": 2.04}, {"member": "O*, 13 in the cell, or 7.8 a nm²", "note": "On the lowest proposed path DFT found no saddle, and its products relaxed straight back to the reactants. The path may rise further, so the barrier is a lower bound for it. Its own record lists doubts. ", "rev-vdW-DF2": 1.25, "r²SCAN+rVV10": 1.44, "optB88-vdW": 1.43, "RPBE": 2.02}], "agreement": {"margin": 0.05, "all methods but RPBE": {"on_each_member's_sign": {"agree": 2, "disagree": 0}, "on_each_pair's_order": {"agree": 0, "disagree": 0, "too_close_to_tell": 1}}, "all methods": {"on_each_member's_sign": {"agree": 2, "disagree": 0}, "on_each_pair's_order": {"agree": 0, "disagree": 0, "too_close_to_tell": 1}}, "r²SCAN+rVV10 against rev-vdW-DF2": {"on_each_member's_sign": {"agree": 2, "disagree": 0}, "on_each_pair's_order": {"agree": 1, "disagree": 0}, "mean_difference": 0.125, "mean_absolute_difference_as_percent_of_the_mean_size": 9.1, "mean_absolute_difference_in_changes_between_members_as_percent_of_their_mean_size": 52.0}, "optB88-vdW against rev-vdW-DF2": {"on_each_member's_sign": {"agree": 2, "disagree": 0}, "on_each_pair's_order": {"agree": 0, "disagree": 0, "too_close_to_tell": 1}, "mean_difference": 0.07, "mean_absolute_difference_as_percent_of_the_mean_size": 8.0, "mean_absolute_difference_in_changes_between_members_as_percent_of_their_mean_size": 88.0}, "RPBE against rev-vdW-DF2": {"on_each_member's_sign": {"agree": 2, "disagree": 0}, "on_each_pair's_order": {"agree": 0, "disagree": 0, "too_close_to_tell": 1}, "mean_difference": 0.655, "mean_absolute_difference_as_percent_of_the_mean_size": 47.6, "mean_absolute_difference_in_changes_between_members_as_percent_of_their_mean_size": 92.0}}}]}